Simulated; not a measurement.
{"formula": "Tl5PS4F2", "space_group": "Amm2", "property": "effective masses", "method": {"name": "r²SCAN+rVV10 without spin–orbit coupling or phonons, as the bare bands' conductivity masses, averaged over each edge's carriers at 300 K", "program": "The DFT code and BoltzTraP2 26.3.1", "known_error": "In our tests against HSE06 with spin–orbit coupling, r²SCAN's mean masses were 8% off for the electrons of 12 semiconductors and 13% off for the holes of nine, which were mostly too light."}, "notes": ["A carrier's mass is the harmonic mean over directions.", "The distance to the next band is the least at one k-point, among the states within 0.1 eV of the edge.", "Spin–orbit coupling on its heavy atoms can change the masses markedly.", "Coordinates of k are in the reciprocal axes of the conventional cell.", "The remaining notes are on the crystal's structure and ground state.", "Without spin–orbit coupling, the gap in r²SCAN+rVV10 of a halide of Tl or Pb is typically about 10% too narrow.", "With spin–orbit coupling a gap in r²SCAN+rVV10 is usually too narrow, so it needn't be nearer the real one than the gap without."], "structure": {"cell": {"a": 8.167, "b": 9.785, "c": 7.503}, "sites": [["Tl", "2a", 0, 0, 0], ["Tl", "8f", 0.2247, 0.1814, 0.3674], ["P", "2b", 0.5, 0, 0.8982], ["S", "4c", 0.2939, 0, 0.7416], ["S", "4e", 0.5, 0.1712, 0.0558], ["F", "4d", 0, 0.2565, 0.1032]], "relaxed_in": "r²SCAN+rVV10", "starting_structure": "a calculated one from the Alexandria database"}, "values": {"electron_mass_mₑ": 0.48, "electron_masses_by_direction_mₑ": {"along b": 0.36, "along a": 0.41, "along c": 0.9}, "electron_density_of_states_mass_mₑ": 0.58, "effective_density_of_conduction_states_at_300_K_per_cm3": 1.1e+19, "conduction_bottom_at": "zone-boundary point k = (0.5, 1, 0)", "distance_to_the_next_conduction_band_eV": 0.71, "hole_mass_mₑ": 1.1, "hole_masses_by_direction_mₑ": {"along a": 0.62, "along b": 1.4, "along c": 1.9}, "hole_density_of_states_mass_mₑ": 1.6, "effective_density_of_valence_states_at_300_K_per_cm3": 5.2e+19, "valence_top_at": "zone-boundary point k = (0, 1, 0)", "distance_to_the_next_valence_band_eV": 0.24}, "ground_state": {"method": "r²SCAN+rVV10", "program": "dft", "energy_above_hull_meV_per_atom": 66, "magnetic_order": "none"}, "run_times": {"this_property": ["r²SCAN+rVV10 single point with band energies, 6 runs (12 atoms, 32 k-points): from 8 s (bands at 42 k-points) to 28 s (bands at 245 k-points) on 16 vCPUs, summing to 96 s.", "r²SCAN+rVV10 single point with band energies (12 atoms, 32 k-points, bands at 1 k-point): 10 s on 4 vCPUs (Intel Xeon).", "BoltzTraP2, band interpolation and Boltzmann transport (12 atoms, 4 bands, 573 irreducible k-points): 13 s on 4 vCPUs (Intel Xeon).", "Together these used 27 vCPU-minutes."]}}